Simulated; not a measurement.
{"formula": "CHCl3", "space_group": "Pnma", "property": "electric field gradients and quadrupole couplings", "method": {"name": "r²SCAN+rVV10", "program": "dft", "known_error": "In our tests on 74 crystals, 83 quadrupole couplings of various elements lay typically 10% from the measured ones, and within 25% four times in five, though small ones can be far off."}, "notes": ["The gradients are for atoms at rest. Vzz is the tensor's principal value of largest size. A coupling is the size of eQVzz/h, for the isotope's tabulated quadrupole moment Q (Stone, IAEA, INDC(NDS)-0833, 2021). A site's number counts its element's sites in the structure's order.", "Our tests had no ²H. Where water or a CH₃, NH₃ or NH₄ group turns, a measured coupling is an average, and can be far smaller.", "The remaining notes are on the crystal's structure and ground state.", "In a crystal of molecules, the gap in r²SCAN+rVV10 was typically 35 to 45% narrower than by G₀W₀ in our tests."], "values": {"sites": {"C": {"Vzz_1e21_V_per_m2": -4.08, "asymmetry": 0.02}, "H": {"Vzz_1e21_V_per_m2": 2.64, "asymmetry": 0.0, "isotope": "2H", "quadrupole_coupling_size_MHz": 0.182, "highest_NQR_line_MHz": 0.137}, "Cl1": {"Vzz_1e21_V_per_m2": 38.4, "asymmetry": 0.02, "Vzz_axis": "along c (towards a neighbouring C)", "isotope": "35Cl", "quadrupole_coupling_size_MHz": 75.9, "highest_NQR_line_MHz": 37.9}, "Cl2": {"Vzz_1e21_V_per_m2": 38.5, "asymmetry": 0.03, "Vzz_axis": "towards a neighbouring C", "isotope": "35Cl", "quadrupole_coupling_size_MHz": 76.0, "highest_NQR_line_MHz": 38.0}}}, "structure": {"cell": {"a": 7.252, "b": 9.292, "c": 5.745}, "sites": [["C", "4c", 0.0858, 0.25, 0.0214], ["H", "4c", 0.4403, 0.25, 0.4339], ["Cl", "4c", 0.1027, 0.25, 0.7138], ["Cl", "8d", 0.1877, 0.0941, 0.1431]], "relaxed_in": "r²SCAN+rVV10", "starting_structure": "a measured one from the Crystallography Open Database"}, "ground_state": {"method": "r²SCAN+rVV10", "program": "dft", "energy_above_hull_meV_per_atom": 60, "magnetic_order": "none"}, "notes_on_the_results": {"notes": ["By Löwdin's projections, Cl1's p orbital along the axis of Vzz holds 1.24 electrons, and the two across it 1.94 each on average; Cl2's p orbital along the axis of Vzz holds 1.23 electrons, and the two across it 1.94 each on average. These counts move charge from anions to cations, so they compare only between sites with like neighbours, and to about 0.03 electron. In our tests such counts followed large changes of a gradient, but not always those of about 10%.", "The remaining notes are on the crystal's structure and ground state.", "Its volume ends 5% smaller than in the measured structure from which it began. The calculation leaves out thermal and zero-point expansion."]}, "run_times": {"this_property": ["r²SCAN+rVV10 single point with electric field gradients (20 atoms, 96 k-points): 6 s on 16 vCPUs (AMD EPYC).", "r²SCAN+rVV10 single point (20 atoms, 96 k-points): 7 s on 16 vCPUs (AMD EPYC).", "Together these used 3.5 vCPU-minutes."]}}